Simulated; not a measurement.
{"formula": "C14H28CuN2O12S2", "space_group": "P-1", "property": "band gap", "method": {"name": "HSE06, without phonons or spin–orbit coupling", "program": "dft", "known_error": "In our tests on nine magnetic oxides of copper, HSE06's gap was always wider than the measured one, by 1.4 eV on average."}, "notes": ["Excitations within a partly filled d shell can absorb light far below this gap.", "Coordinates of k are in the reciprocal axes of the conventional cell.", "The remaining notes are on the crystal's structure and ground state.", "r²SCAN binds monovalent Cu in oxides too weakly against divalent Cu and the metal, by about 0.1 eV for each Cu atom in our test against measurement. So it makes Cu₂O unstable against CuO and Cu, though the real one is stable.", "r²SCAN+rVV10 can choose the wrong magnetic order, or give one to a crystal that really has none."], "caution": "The crystal's structure or ground state is in some doubt; see the notes after the results.", "structure": {"cell": {"a": 6.485, "b": 8.125, "c": 11.021, "alpha": 79.02, "beta": 76.04, "gamma": 72.86}, "sites": [["N", "2i", 0.3257, 0.5855, 0.81], ["H", "2i", 0.002, 0.5728, 0.5827], ["H", "2i", 0.0828, 0.2134, 0.6048], ["H", "2i", 0.1707, 0.6701, 0.8314], ["H", "2i", 0.1564, 0.9826, 0.2974], ["H", "2i", 0.1586, 0.6801, 0.0918], ["H", "2i", 0.2445, 0.4203, 0.7161], ["H", "2i", 0.3014, 0.1387, 0.9021], ["H", "2i", 0.3511, 0.7747, 0.054], ["H", "2i", 0.3425, 0.4859, 0.8837], ["H", "2i", 0.3792, 0.9584, 0.8492], ["H", "2i", 0.4412, 0.6543, 0.8012], ["H", "2i", 0.4282, 0.2536, 0.4329], ["H", "2i", 0.4804, 0.9652, 0.385], ["H", "2i", 0.5219, 0.4314, 0.6716], ["Cu", "1a", 0, 0, 0], ["C", "2i", 0.0599, 0.778, 0.4335], ["C", "2i", 0.1078, 0.6578, 0.5378], ["C", "2i", 0.194, 0.8887, 0.3782], ["C", "2i", 0.2931, 0.6444, 0.5857], ["C", "2i", 0.3513, 0.5079, 0.6932], ["C", "2i", 0.3761, 0.8787, 0.4279], ["C", "2i", 0.4266, 0.7565, 0.5304], ["O", "2i", 0.0801, 0.1867, 0.1246], ["O", "2i", 0.14, 0.468, 0.122], ["O", "2i", 0.1897, 0.7941, 0.0773], ["O", "2i", 0.2481, 0.0554, 0.8711], ["O", "2i", 0.3768, 0.2742, 0.9718], ["O", "2i", 0.4013, 0.2062, 0.1922], ["S", "2i", 0.2459, 0.2854, 0.105]], "relaxed_in": "r²SCAN+rVV10", "starting_structure": "a measured one from the Crystallography Open Database"}, "values": {"band_gap_eV": 3.51, "gap_type": "direct", "valence_top_at": "zone-boundary point k = (0.5, 0.5, 0.5)", "conduction_bottom_at": "zone-boundary point k = (0.5, 0.5, 0.5)", "least_direct_gap_eV": 3.51, "sizes_of_the_largest_moments_within_atomic_spheres_μB": {"Cu": 0.8}}, "ground_state": {"method": "r²SCAN+rVV10", "program": "dft", "energy_above_hull_meV_per_atom": 133, "band_gap_eV": 1.82, "magnetic_order": "ferromagnetic", "kind_of_order_is_decided_in_this_method": false}, "notes_on_the_results": {"notes": ["Both edges belong to the minority spin.", "The remaining notes are on the crystal's structure and ground state.", "The magnetic order is undecided, since the lowest states are too close to rank with confidence."]}, "run_times": {"this_property": ["HSE06 single point with band energies (59 atoms, 18 k-points, bands at 8 k-points, spin-polarised): 56 s on 32 vCPUs (Intel Xeon)."]}}